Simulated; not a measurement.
{"formula": "CaCeCuS4", "space_group": "P2_1/m", "property": "Bader charges", "method": {"name": "r²SCAN, with Bader's analysis of the density", "program": "our DFT code", "known_error": "In our tests on over 100 crystals, our DFT code's and VASP's mean charges of an element differed by 0.01 e in the median, and by about 0.3 e at most, in perchlorates, where our DFT code's match a calculation with all the electrons."}, "notes": ["Sites are numbered by element in the order of the structure's list, and are given only where an element's atoms differ by 0.05 e or more.", "A Bader charge is not an oxidation state: in a salt it's usually smaller, and in an alloy it also counts how the atoms share the space.", "Our own script averages the atoms' charges, and gives any maximum of the density on a bond between two like atoms of a non-metal or metalloid to those atoms.", "The remaining notes are on the crystal's structure and ground state.", "r²SCAN leaves the 4f electron of trivalent Ce at the Fermi level, which can make an insulator a metal. A partly filled 4f shell has several states in r²SCAN, and a calculation can end in one that is up to 0.1 eV per atom above the lowest."], "caution": "Some of these results are doubtful; see the notes after them.", "values": {"mean_charges_e": null}, "structure": {"cell": {"a": 6.766, "b": 5.52, "c": 8.055, "beta": 107.27}, "sites": [["Ca", "2e", 0.2206, 0.25, 0.4347], ["Ce", "2e", 0.2355, 0.25, 0.9334], ["Cu", "2e", 0.7453, 0.25, 0.8104], ["S", "2e", 0.9231, 0.25, 0.0949], ["S", "2e", 0.9354, 0.25, 0.6238], ["S", "4f", 0.4837, 0.5158, 0.7532]], "relaxed_in": "r²SCAN", "starting_structure": "a calculated one from the Alexandria database"}, "ground_state": {"method": "r²SCAN", "program": "our DFT code", "energy_above_hull_meV_per_atom": 67, "magnetic_order": "antiferromagnetic"}, "notes_on_the_results": {"notes": ["A run for this analysis departs from the ground state's: a moment differs by 0.29 μB. So one of the two isn't converged, or they are in different states. For that reason its figures, which follow, don't count as the crystal's values.", "Bader charges, in e, as each element's mean: Ca +1.55, Ce +1.93, Cu +0.50 and S −0.99.", "Where an element's atoms differ, their charges by site are: S1 −1.09, S2 −1.17 and S3 −0.86.", "The atoms' regions have mean volumes, in Å³, of: Ca 13.6, Ce 18.2, Cu 11.9 and S 25.0.", "The remaining notes are on the crystal's structure and ground state.", "Only some starts reach its moments, and DFT often gives such a metal moments that the real one lacks, so this one's may not be real."]}, "run_times": {"this_property": ["Our DFT code, r²SCAN single point with Bader charges, with its SCF unconverged (28 atoms, 144 k-points, spin-polarised): 27 min on 16 vCPUs (Intel Xeon).", "Our DFT code, r²SCAN single point with Bader charges (28 atoms, 144 k-points, spin-polarised): 28 min on 32 vCPUs (Intel Xeon).", "Together these used 22 vCPU-hours."]}}